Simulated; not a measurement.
{"formula": "Cs2HfSe3", "space_group": "Cmcm", "property": "spin–orbit splittings at the band edges", "method": {"name": "r²SCAN with spin–orbit coupling", "program": "dft", "known_error": "In our tests on 11 semiconductors with no atom heavier than tellurium, r²SCAN's split-off energies were typically 5% under the measured ones (in Carrier and Wei, arXiv:cond-mat/0403409), while its gaps are usually too narrow, and its spin splittings have had only one test against measurement (Sakano et al., arXiv:1205.3005)."}, "notes": ["The bands, and so the gap, were made self-consistent with spin–orbit coupling, with no atom moved.", "The crystal has an inversion, which with time reversal keeps every level twofold, so no band's spins are split.", "Coordinates of k are in the reciprocal axes of the conventional cell.", "The remaining notes are on the crystal's structure and ground state.", "The gap in r²SCAN+rVV10 is typically 20 to 30% too narrow, by our tests."], "structure": {"cell": {"a": 12.976, "b": 9.509, "c": 7.082}, "sites": [["Cs", "8g", 0.1535, 0.1633, 0.25], ["Hf", "4c", 0, 0.5805, 0.25], ["Se", "4c", 0, 0.8399, 0.25], ["Se", "8e", 0.3623, 0, 0]], "relaxed_in": "r²SCAN+rVV10", "starting_structure": "a calculated one, made by putting other elements into a structure from the Materials Project or the Crystallography Open Database and relaxing it with the learned potential PET-OMat"}, "values": {"r²SCAN_gap_without_the_coupling_eV": 1.91, "r²SCAN_gap_with_the_coupling_eV": 1.89, "valence_top_at": "zone-boundary point k = (1, 0, 0)", "conduction_bottom_at": "zone-boundary point k = (1, 0, 0)", "valence_spin_splitting_meV": 0, "valence_spin_splitting_coefficient_α_eV_Å": 0, "conduction_spin_splitting_meV": 0, "conduction_spin_splitting_coefficient_α_eV_Å": 0}, "ground_state": {"method": "r²SCAN+rVV10", "program": "dft", "energy_above_hull_meV_per_atom": 0, "magnetic_order": "none"}, "notes_on_the_results": {"notes": ["Without the coupling, neither edge is a threefold level that lies clear of the other bands, so no split-off energy is given."]}, "run_times": {"this_property": ["r²SCAN single point, 2 runs (12 atoms): 15 s (24 k-points) and 54 s (90 k-points) on 4 vCPUs (Intel Xeon).", "r²SCAN single point with band energies (12 atoms, 24 k-points, bands at 58 k-points): 10 s on 16 vCPUs (AMD EPYC).", "r²SCAN single point with band energies (12 atoms, 24 k-points, bands at 4 k-points): 25 s on 4 vCPUs (Intel Xeon).", "r²SCAN+SOC single point with band energies (12 atoms, 24 k-points, with a search for the band edges over many further k-points): 37 s on 16 vCPUs (Intel Xeon).", "Together these used 19 vCPU-minutes."]}}